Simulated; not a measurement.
{"formula": "MgIr2Ga", "space_group": "P4/mmm", "property": "Mössbauer parameters", "of": {"nucleus": "193Ir"}, "method": {"name": "r²SCAN", "program": "dft", "known_error": "These runs use's own PAW data, which differ from the ground state's."}, "notes": ["Spin–orbit coupling is left out, which can move the gradients at and beside Ir. In our tests it moved some heavy elements' by next to nothing, and Bi's in Bi₂Se₃ by over half."], "values": {"sites": {"Ir": {"isomer_shift_mm_per_s": -0.78, "quadrupole_splitting_mm_per_s": -0.58, "Vzz_1e21_V_per_m2": -3.7, "asymmetry": 0.32, "Vzz_axis": "at right angles to c"}}}, "structure": {"cell": {"a": 4.291, "c": 3.053}, "sites": [["Mg", "1a", 0, 0, 0], ["Ir", "2e", 0, 0.5, 0.5], ["Ga", "1c", 0.5, 0.5, 0]], "relaxed_in": "r²SCAN", "starting_structure": "a calculated one from the Open Quantum Materials Database"}, "ground_state": {"method": "r²SCAN", "program": "dft", "energy_above_hull_meV_per_atom": 0, "magnetic_order": "none"}, "notes_on_the_results": {"notes": ["The parameters are for atoms at rest. Velocities are for the γ ray of 73 keV. The splitting has the sign of eQVzz, for the ground level's tabulated quadrupole moment Q of +751 mb (Stone, IAEA, INDC(NDS)-0833, 2021).", "By Löwdin's projections in the DFT code, Ir's d orbitals hold 8.33 electrons, and dxy + dx²−y² − (dxz + dyz)/2 − dz² is −0.18, with z along the axis of Vzz. These counts move charge from anions to cations, so they compare only between sites with like neighbours, and to about 0.03 electron. A positive imbalance makes Vzz more positive, but uneven p orbitals, which aren't counted, often outweigh it.", "The isomer shift is against Ir metal, from the density at the nucleus by a straight line that is fitted to the measured shifts of 7 sites. So few sites make the known error itself unsure, and five of them are complex ions, which we calculated in salts of our own choice."]}, "run_times": {"this_property": ["r²SCAN single point with electric field gradients (4 atoms, 17,576 k-points): 48 s on 4 vCPUs (Intel Xeon).", "r²SCAN single point with electric field gradients on a coarser k-mesh as a check (4 atoms, 7,056 k-points): 48 s on 4 vCPUs (Intel Xeon).", "r²SCAN single point (4 atoms, 3,630 k-points): 17 s on 4 vCPUs (AMD EPYC).", "Together these used 7.5 vCPU-minutes."]}}